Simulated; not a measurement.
{"formula": "HfPdAl", "space_group": "P-62m", "property": "electric field gradients and quadrupole couplings", "method": {"name": "r²SCAN", "program": "our DFT code", "known_error": "In our tests on 74 crystals, 83 quadrupole couplings of various elements lay typically 10% from the measured ones, and within 25% four times in five, though small ones can be far off."}, "notes": ["The gradients are for atoms at rest. Vzz is the tensor's principal value of largest size. A coupling is the size of eQVzz/h, for the isotope's tabulated quadrupole moment Q (Stone, IAEA, INDC(NDS)-0833, 2021). A site's number counts its element's sites in the structure's order.", "Spin–orbit coupling is left out, which can move the gradients at and beside Hf. In our tests it moved some heavy elements' by next to nothing, and Bi's in Bi₂Se₃ by over half."], "caution": "Some of these results are doubtful; see the notes after them.", "values": {"sites": {"Hf": {"Vzz_1e21_V_per_m2": 9.23, "asymmetry": 0.38, "isotope": "177Hf", "quadrupole_coupling_size_MHz": 752, "highest_NQR_line_MHz": 159}, "Pd1": {"Vzz_1e21_V_per_m2": 8.0, "asymmetry": 0.0, "isotope": "105Pd", "quadrupole_coupling_size_MHz": 128, "highest_NQR_line_MHz": 38.3}, "Pd2": {"Vzz_1e21_V_per_m2": 10.6, "asymmetry": 0.0, "isotope": "105Pd", "quadrupole_coupling_size_MHz": 170, "highest_NQR_line_MHz": 50.9}, "Al": {"Vzz_1e21_V_per_m2": 0.92, "asymmetry": 0.54, "Vzz_axis": "along c", "isotope": "27Al", "quadrupole_coupling_size_MHz": 3.27, "highest_NQR_line_MHz": 0.934}}}, "structure": {"cell": {"a": 7.167, "c": 3.502}, "sites": [["Hf", "3f", 0.402, 0, 0], ["Pd", "1a", 0, 0, 0], ["Pd", "2d", "1/3", "2/3", 0.5], ["Al", "3g", 0.7414, 0, 0.5]], "relaxed_in": "r²SCAN", "starting_structure": "a calculated one from the Alexandria database"}, "ground_state": {"method": "r²SCAN", "program": "our DFT code", "energy_above_hull_meV_per_atom": 0, "magnetic_order": "none"}, "notes_on_the_results": {"notes": ["By Löwdin's projections, Al's p orbital along the axis of Vzz holds 0.80 electrons, and the two across it 0.87 each on average. These counts move charge from anions to cations, so they compare only between sites with like neighbours, and to about 0.03 electron. In our tests an imbalance of under 0.2 electron followed the gradient poorly.", "The gradient at Pd1 and Pd2 is what is left of large parts that cancel. In our repeats of gradients over 0.3 × 10²¹ V/m² that passed our other checks, our DFT code's and VASP's sizes differed by over a quarter at 3 of 36 sites of Pd and 12 of 55 of Pt.", "At Hf, Pd1 and Pd2, a coarser mesh of k-points may change the gradient by up to a quarter, or by 0.04 × 10²¹ V/m² where it is small."]}, "run_times": {"this_property": ["Our DFT code, r²SCAN single point with electric field gradients (9 atoms, 3,312 k-points): 25 s on 16 vCPUs (AMD EPYC).", "Our DFT code, r²SCAN single point with electric field gradients (9 atoms, 1,458 k-points): 50 s on 4 vCPUs (AMD EPYC).", "Our DFT code, r²SCAN single point (9 atoms, 686 k-points): 36 s on 4 vCPUs (AMD EPYC).", "Together these used 12 vCPU-minutes."]}}